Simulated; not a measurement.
{"title": "On bare CuO(111), BCl₃ converts the oxide: one Cu atom leaves with Cl ligands, and the rest of the reagent stays", "sort": "conversion", "process": "A model of a step in thermal atomic layer etching. Materials and reagents are varied systematically, so this pair needn't be a known or workable etch.", "surface": "bare CuO(111). The reacting atom is one of the top Cu atoms, chosen for its low coordination. It starts with 3 O as neighbours.", "notation": "Each energy is that of its equation's right side less the left, so it's negative where energy is released. What isn't in square brackets is a gas.", "series": [{"series": "On oxides, BCl₃ converts the oxide: a metal atom leaves with Cl ligands, and the rest of the reagent stays", "what_changes": "the surface", "here": "bare CuO(111)"}, {"series": "On bare CuO(111), a reagent converts the oxide: one Cu atom leaves with Cl ligands, and the rest of the reagent stays", "what_changes": "the reagent", "here": "BCl₃"}, {"series": "On bare CuO(111), MCl₃ converts the oxide: one Cu atom leaves with Cl ligands, and the rest of the reagent stays", "what_changes": "the central atom M", "here": "B"}], "method": {"slab": "The slab was cut from the crystal, at r²SCAN+rVV10's lattice, as a stoichiometric and nonpolar one whose ending the learned potential PET-MAD chose. Both its sides were relaxed in r²SCAN+rVV10 before its lowest atoms were held. Its ions start in high spin, in an antiferromagnetic order. The searches for lower electronic states keep that order, and no Hubbard U is used. For this record DFT relaxed all but the 32 held atoms of the slab's 128 (Cu₆₄O₆₄), in a periodic cell of 11.49 by 12.90 Å at 111° (1.39 nm²) that is 27.5 Å high.", "dft": "Plane-wave PAW DFT in our DFT code, with a cutoff of 570 eV (around which the plane waves fade out), a 2×2 mesh of k-points shifted from Γ by 0.5 and 0.5 of a step, Gaussian smearing of 0.02 eV and a dipole correction. Each gas is one molecule in a box, at the same cutoff. Structures were converged on r²SCAN+rVV10's own forces, to 0.03 eV/Å unless a doubt says otherwise, by our optimiser, in which a learned potential only chooses the next point. Each energy is then a single point with a search for lower electronic states, magnetic ones included. The values in HSE06-D3(BJ), rev-vdW-DF2 and RPBE are such single points on r²SCAN+rVV10's structures, and not those methods' own minima or saddles. RPBE has no dispersion term, so can put a state that dispersion binds, as it does a large adsorbed molecule, far too high.", "search": "Each changed surface was searched with the potential PET-MAD-S 1.6, learned from r²SCAN without spin, with D3(BJ) added, in 432 relaxations from random starts, short hot dynamics, ligands placed anew and hops of anions. The lowest forms were then annealed and ranked again by a second learned potential, for further starts. Only forms in which every ligand is whole and bonded to some metal atom or the new centre, and no other metal atom has moved by over 1.6 Å, were counted. Those counts include a deeper search, from new starts and with more moves of anions, for the surface with 1 B in place of its Cu atom, and 1 Cl adsorbed. Molecules' shapes and spins were searched with the learned potential OrbMol-v2. DFT relaxed the lowest one or few of each, and its own lowest is given. A lower form may exist."}, "known_errors": ["This sort of step hasn't been checked against measurements on surfaces.", "A search with twice the effort and another seed led DFT to a form of one of the changed surfaces over 0.1 eV lower in 11 of 46 repeated cases (by up to 1.33 eV). Those repeats were made without any deeper search. On halides, slabs with 1.5 to 2.1 times the atoms changed 12 cases' energies by 0.076 eV on average (2.1% of their mean size), and by at most 0.22. VASP, on the same structures and where it found the same total moments, changed 26 cases' energies by 0.035 eV on average (1.3% of their mean size), and by at most 0.18. A finer k-mesh changed 24 cases' energies by 0.007 eV on average (0.2% of their mean size), and by at most 0.08.", "With two or more ligands on the atom, one search alone can miss a far lower form. ", "Molecules and crystals passed our check of the changes between like cases, against measured or tabulated enthalpies, which include the vibrations that these energies lack. r²SCAN+rVV10's mean errors, with their shares of the enthalpies' mean size, were 0.17 eV (5%) for 19 sublimations of halides, 0.10 eV (9%) for 13 gaseous dimers and adducts, 0.31 eV (33%) for 9 gas reactions that each exchange two to four F for Cl (half of it from InF₃ alone) and 0.33 eV (35%) for 4 reactions that form gaseous acetylacetonates. In the first two groups its values mostly lie above the enthalpies. On r²SCAN+rVV10's structures the four shares were 4, 8, 50 and 52% in HSE06-D3(BJ); 11, 10, 39 and 46% in rev-vdW-DF2; 43, 42, 41 and 53% in RPBE; 4, 5, 35 and 24% in ωB97M-V.", "Energies are electronic ones, extrapolated to no smearing, with no zero-point, thermal or entropy terms and no spin–orbit coupling. They hold for this slab and coverage, and the slab's size wasn't varied for this case.", "These are differences between minima. No barrier was calculated, nor any decomposition of the ligands, and each gas is the one written molecule, though some would condense or form larger ones.", "A conversion counts from the free reagent and the bare surface, so it includes the binding of all that stays. The merely adsorbed reagent may lie far lower, so a negative value doesn't show that the oxide is etched."], "doubts": ["r²SCAN+rVV10 makes CuO's cell 10% shorter along a and 14% longer along b than measured (Crystallography Open Database, 7212242), and the slab has that lattice."], "values": [{"quantity": "energy of the conversion", "definition": "[the starting surface] + BCl₃ → [the surface with 1 B in place of its Cu atom, and 1 Cl adsorbed] + CuCl₂", "eV": {"r²SCAN+rVV10": -1.41, "HSE06-D3(BJ)": -1.66, "rev-vdW-DF2": -1.04, "RPBE": -1.31}, "agreement": "The 3 methods with dispersion agree on the sign, and span 0.62 eV, or 44% of r²SCAN+rVV10's value. RPBE, without dispersion, has the same sign as r²SCAN+rVV10."}], "notes": ["In RPBE and rev-vdW-DF2 a slab has next to no gap where r²SCAN+rVV10 gives it one, so those values are less sure.", "rev-vdW-DF2's values are less sure, since the program warned of the starting surface, the surface with 1 B in place of its Cu atom, and 1 Cl adsorbed and CuCl₂ (changed order, unconfirmed state, fractionally occupied shell).", "In rev-vdW-DF2 the atoms' moments differ much from r²SCAN+rVV10's in the starting surface and the surface with 1 B in place of its Cu atom, and 1 Cl adsorbed.", "RPBE's values are less sure, since the program warned of the starting surface, the surface with 1 B in place of its Cu atom, and 1 Cl adsorbed and CuCl₂ (changed order, lower energy magnetic state, unconfirmed state, changed orbitals).", "In RPBE the atoms' moments differ much from r²SCAN+rVV10's in the starting surface and the surface with 1 B in place of its Cu atom, and 1 Cl adsorbed."], "states": {"about": "All of these are r²SCAN+rVV10's, unless a key names another method. An atom's number is its place in the cell, and a bonded neighbour is any atom within about 1.3 times the sum of the covalent radii. Atoms' moments are Hirshfeld's. A slab's gap and edges are those of the whole thin slab at its k-points, surface states and underside included, so they aren't the material's own. Those points omit Γ, so they can overstate even the slab's gap, and serve only to compare states. Where a molecule has no bound empty level, its LUMO is a state of its box. The dipole is the whole cell's, and is positive where its positive end is on top. Numbers differ from state to state. Positions are those of the reacting atom, its ligands and their bonded neighbours, or of the atoms around a vacancy, with the vacuum along +z.", "each": [{"state": "the starting surface", "formula": "Cu₆₄O₆₄", "bonded_neighbours_Å": {"Cu60": "O120 1.81, O112 1.90, O100 1.93"}, "bonds_that_tie_it_to_the_surface_Å": {"Cu60": [1.81, 1.9, 1.93]}, "bader_charges_e": {"Cu60": 0.99}, "moments_muB": {"cell": 0.0, "Cu60": 0.51, "sizes on the other Cu": "0.51 to 0.57"}, "gap_eV": {"r²SCAN+rVV10": 0.4, "HSE06-D3(BJ)": 2.13}, "band_edges_from_the_vacuum_eV": {"r²SCAN+rVV10": {"highest_filled": -5.41, "lowest_empty": -5.01}, "HSE06-D3(BJ)": {"highest_filled": -6.24, "lowest_empty": -4.11}}, "dipole_e_Å": 0.0, "positions_Å": "Cu60 -0.82 9.62 13.59; O100 -0.86 9.41 11.67; O112 -0.52 11.47 13.26; O120 -1.07 7.91 14.11"}, {"state": "BCl₃", "formula": "BCl₃", "bonded_neighbours_Å": {"B1": "Cl4 1.74, Cl3 1.74, Cl2 1.74"}, "bader_charges_e": {"B1": 2.12, "Cl4": -0.71}}, {"state": "the surface with 1 B in place of its Cu atom, and 1 Cl adsorbed", "formula": "Cu₆₃BO₆₄Cl", "other_starts_relaxed_by_dft_lie_higher_by_eV": [0.0, 0.07], "bonded_neighbours_Å": {"B128": "O119 1.35, O111 1.40, O99 1.44"}, "bonds_that_tie_it_to_the_surface_Å": {"B128": [1.35, 1.4, 1.44]}, "ligands'_bonds_to_metal_atoms_Å": ["Cl: Cl129–Cu48 2.28, Cl129–Cu54 2.30"], "bader_charges_e": {"B128": 2.39, "Cl129": -0.54}, "moments_muB": {"cell": -1.0, "B128": -0.01, "sizes on the other Cu": "0.48 to 0.57"}, "gap_eV": {"r²SCAN+rVV10": 0.28, "HSE06-D3(BJ)": 1.81}, "band_edges_from_the_vacuum_eV": {"r²SCAN+rVV10": {"highest_filled": -5.69, "lowest_empty": -5.41}, "HSE06-D3(BJ)": {"highest_filled": -6.47, "lowest_empty": -4.67}}, "dipole_e_Å": -0.29, "positions_Å": "Cu48 -1.24 3.72 13.69; Cu54 1.37 3.66 13.68; O99 -0.88 9.41 11.70; O111 -0.64 10.96 13.36; O119 -1.06 8.51 13.90; B128 -0.87 9.60 13.13; Cl129 0.06 4.13 15.52"}, {"state": "CuCl₂", "formula": "CuCl₂", "bonded_neighbours_Å": {"Cu1": "Cl2 2.03, Cl3 2.03"}, "bader_charges_e": {"Cu1": 0.87, "Cl2": -0.43, "Cl3": -0.43}, "moments_muB": {"molecule": 1.0, "Cu1": 0.49, "Cl2": 0.26, "Cl3": 0.26}, "homo_lumo_gap_eV": {"r²SCAN+rVV10": 0.42, "HSE06-D3(BJ)": 2.12}, "positions_Å": "Cu1 8.01 8.00 8.50; Cl2 8.11 8.08 6.47; Cl3 7.90 7.93 10.53"}]}, "run_times": ["r²SCAN+rVV10 relaxation in our DFT code, with the learned potential PET-MAD choosing the steps, 5 runs (128 to 129 atoms): 198 to 2,160 s each on 32 vCPUs (AMD EPYC, Intel Xeon).", "r²SCAN+rVV10 single point in our DFT code, with a search for lower electronic states, 4 runs (128 to 129 atoms): 433 to 953 s each on 32 vCPUs (AMD EPYC, Intel Xeon).", "search for low forms with the learned potential PET-MAD and D3(BJ), 4 runs (129 atoms): 1,378 to 3,718 s each on 16 vCPUs (AMD EPYC, Intel Xeon).", "search for low forms with the learned potential PET-MAD and D3(BJ) (128 atoms): 2,122 s on 32 vCPUs (AMD EPYC).", "rev-vdW-DF2 single point in our DFT code, with a search for lower electronic states, 2 runs (128 to 129 atoms): 1,757 to 2,135 s each on 32 vCPUs (AMD EPYC).", "RPBE single point in our DFT code, with a search for lower electronic states, 2 runs (128 to 129 atoms): 2,203 to 4,043 s each on 32 vCPUs (AMD EPYC).", "HSE06-D3(BJ) single point in our DFT code, with a search for lower electronic states (128 atoms): 51 s on one H100.", "search for a molecule's low forms with the learned potential OrbMol-v2, 2 runs (3 to 4 atoms): 10 to 11 s each on 8 vCPUs (AMD EPYC).", "r²SCAN+rVV10 relaxation of a molecule in our DFT code, with the learned potential OrbMol-v2 choosing the steps, 2 runs (3 to 4 atoms): 14 to 60 s each on 16 vCPUs (AMD EPYC).", "r²SCAN+rVV10 single point of a molecule in our DFT code, with a search for lower electronic states, 2 runs (3 to 4 atoms): 34 to 78 s each on 8 vCPUs (AMD EPYC).", "rev-vdW-DF2 single point of a molecule in our DFT code, with a search for lower electronic states, 2 runs (3 to 4 atoms): 20 to 66 s each on 8 vCPUs (AMD EPYC).", "RPBE single point of a molecule in our DFT code, with a search for lower electronic states, 2 runs (3 to 4 atoms): 15 to 74 s each on 8 vCPUs (AMD EPYC).", "HSE06-D3(BJ) single point of a molecule in our DFT code, with a search for lower electronic states (4 atoms): 23 s on 8 vCPUs (AMD EPYC).", "ωB97M-V single point of a molecule in our DFT code, with a search for lower electronic states (4 atoms): 93 s on 8 vCPUs (AMD EPYC).", "anneals by molecular dynamics, and relaxations with a learned potential, and not DFT (129 atoms): 111 s on one shared H100.", "HSE06-D3(BJ) single point in our DFT code, with a search for lower electronic states (129 atoms): 55 s on one H200.", "HSE06-D3(BJ) single point of a molecule in our DFT code, with a search for lower electronic states (3 atoms): 17 s on one H200.", "ωB97M-V single point of a molecule in our DFT code, with a search for lower electronic states (3 atoms): 19 s on one H200."]}